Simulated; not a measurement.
{"formula": "K2PaF7", "space_group": "C2/c", "property": "electric field gradients and quadrupole couplings", "method": {"name": "r²SCAN", "program": "dft", "known_error": "In our tests on 74 crystals, 83 quadrupole couplings of various elements lay typically 10% from the measured ones, and within 25% four times in five, though small ones can be far off."}, "notes": ["The gradients are for atoms at rest. Vzz is the tensor's principal value of largest size. A coupling is the size of eQVzz/h, for the isotope's tabulated quadrupole moment Q (Stone, IAEA, INDC(NDS)-0833, 2021). A site's number counts its element's sites in the structure's order. The gradients are calculated with harder PAW data than usual, which can change the gradients at elements other than Pa by about a tenth.", "Spin–orbit coupling is left out, which can move the gradients at and beside Pa. In our tests it moved some heavy elements' by next to nothing, and Bi's in Bi₂Se₃ by over half.", "The remaining notes are on the crystal's structure and ground state.", "Few compounds of Pa have been made, so a missing competing phase is likelier than usual.", "Where empty 5f levels set the gap, that in r²SCAN can be far narrower than a hybrid functional's, and we haven't tested it against measurement.", "With spin–orbit coupling a gap in r²SCAN is usually too narrow, so it needn't be nearer the real one than the gap without."], "caution": "Some of these results are doubtful; see the notes after them.", "structure": {"cell": {"a": 13.697, "b": 6.71, "c": 8.14, "beta": 125.32}, "sites": [["K", "8f", 0.1758, 0.008, 0.2479], ["Pa", "4e", 0, 0.5243, 0.25], ["F", "4e", 0, 0.8516, 0.25], ["F", "8f", 0.0766, 0.3647, 0.068], ["F", "8f", 0.1142, 0.2768, 0.4342], ["F", "8f", 0.1783, 0.3828, 0.8539]], "relaxed_in": "r²SCAN", "starting_structure": "a measured one from the Crystallography Open Database"}, "values": {"sites": {"K": {"Vzz_1e21_V_per_m2": -1.43, "asymmetry": 0.84, "isotope": "39K", "quadrupole_coupling_size_MHz": 2.08, "highest_NQR_line_MHz": 1.16}, "Pa": {"Vzz_1e21_V_per_m2": 48.0, "asymmetry": 0.32, "Vzz_axis": "at 64° to its shortest bond (to F)"}, "F1": {"Vzz_1e21_V_per_m2": 4.21, "asymmetry": 0.34}, "F2": {"Vzz_1e21_V_per_m2": 4.38, "asymmetry": 0.87}, "F3": {"Vzz_1e21_V_per_m2": 3.69, "asymmetry": 0.41}, "F4": {"Vzz_1e21_V_per_m2": 3.91, "asymmetry": 0.73}}}, "ground_state": {"method": "r²SCAN", "program": "dft", "energy_above_hull_meV_per_atom": 0, "magnetic_order": "none"}, "notes_on_the_results": {"notes": ["Where the asymmetry is near 1, Vzz's sign and axis say little."]}, "run_times": {"this_property": ["r²SCAN single point with electric field gradients (20 atoms, 135 k-points, 800 eV cutoff): 28 s on 16 vCPUs (AMD EPYC)."]}}